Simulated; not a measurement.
{"formula": "LaVO4", "space_group": "P4/nbm", "property": "Seebeck coefficient against doping and temperature", "of": {"carriers": "electrons"}, "method": {"name": "Boltzmann equation at a constant relaxation time, on r²SCAN's bands with spin–orbit coupling", "program": "The DFT code and BoltzTraP2 26.3.1", "known_error": "In our only tests with gaps over 1 eV in r²SCAN, on three oxides and TiCoSb, whose gaps reach 2.2 eV, it fell short of all 14 measured coefficients, typically by a third."}, "notes": ["BoltzTraP2 interpolated the bands from 361 k-points that symmetry leaves distinct, and misses further points near the edges by about 1 meV.", "Each mass is that of one parabolic band with as many electrons and the same conductivity or Seebeck coefficient.", "The values without an axis are for grains of all orientations side by side.", "While one sign of carrier conducts, the coefficient depends on how the relaxation time changes with energy, and not on its length. The second set of values has scattering in proportion to the density of states, which in doped crystals missed measurements by more, nearly always falling short, and sometimes had the wrong sign.", "Doping only moves the Fermi level in the static crystal's bands, which is crude at 10²¹ per cm³. Phonon drag and polarons are left out, and whether the crystal can be so doped or so heated isn't calculated.", "The remaining notes are on the crystal's structure and ground state.", "In our tests on thirteen oxides of pentavalent V, the gap in r²SCAN was from 13% narrower than the measured one to 30% wider, and more often wider."], "caution": "The crystal's structure or ground state is in some doubt; see the notes after the results.", "values": {"net_doping_per_cm3": [1e+18, 1e+19, 1e+20, 1e+21], "seebeck_coefficient_microvolt_per_K": {"300 K": [-543, -347, -176, -98], "600 K": [-710, -513, -323, -172], "900 K": [-798, -600, -404, -223]}, "seebeck_coefficient_with_scattering_by_density_of_states_microvolt_per_K": {"300 K": [-469, -275, -99, 34], "600 K": [-590, -392, -200, -36], "900 K": [-674, -476, -280, -99]}, "seebeck_coefficient_by_axis_microvolt_per_K": {"a": {"300 K": [-535, -339, -167, -95], "600 K": [-700, -502, -313, -166], "900 K": [-789, -591, -395, -215]}, "c": {"300 K": [-554, -358, -187, -100], "600 K": [-722, -525, -334, -179], "900 K": [-808, -610, -413, -231]}}, "conductivity_over_relaxation_time_1e18_per_ohm_m_s": {"300 K": [0.021, 0.21, 2.0, 13], "600 K": [0.013, 0.12, 1.2, 9.0], "900 K": [0.0081, 0.081, 0.79, 6.9]}, "conductivity_over_relaxation_time_by_axis_1e18_per_ohm_m_s": {"a": {"300 K": [0.018, 0.18, 1.7, 9.6], "600 K": [0.01, 0.1, 0.96, 6.9], "900 K": [0.0062, 0.062, 0.61, 5.2]}, "c": {"300 K": [0.026, 0.26, 2.6, 19], "600 K": [0.017, 0.17, 1.7, 13], "900 K": [0.012, 0.12, 1.2, 10]}}, "fermi_level_above_the_conduction_band_bottom_eV": {"300 K": [-0.09, -0.03, 0.04, 0.15], "600 K": [-0.28, -0.16, -0.04, 0.1], "900 K": [-0.51, -0.33, -0.15, 0.04]}, "conductivity_mass_in_electron_masses": {"300 K": [1.4, 1.4, 1.4, 2.2], "600 K": [2.2, 2.3, 2.4, 3.1], "900 K": [3.5, 3.5, 3.6, 4.1]}, "seebeck_mass_in_electron_masses": {"300 K": [1.5, 1.5, 1.7, 3.5], "600 K": [2.7, 2.7, 2.8, 3.8], "900 K": [3.5, 3.5, 3.6, 3.9]}, "highest_power_factor_over_relaxation_time_1e10_W_per_m_K2_s": {"300 K": 12, "600 K": 27, "900 K": 34}, "doping_at_that_power_factor_per_cm3": {"300 K": 1e+21, "600 K": 1e+21, "900 K": 1e+21}, "seebeck_coefficient_at_that_power_factor_microvolt_per_K": {"300 K": -98, "600 K": -172, "900 K": -223}, "with_a_coefficient_of_at_least_100_microvolt_per_K": {"highest_power_factor_over_relaxation_time_1e10_W_per_m_K2_s": {"300 K": 12}, "doping_at_that_power_factor_per_cm3": {"300 K": 9e+20}, "seebeck_coefficient_at_that_power_factor_microvolt_per_K": {"300 K": -101}}, "gap_of_these_bands_eV": 2.92}, "structure": {"origin_choice": 2, "cell": {"a": 5.789, "c": 4.788}, "sites": [["La", "2a", 0.25, 0.25, 0], ["V", "2d", 0.75, 0.25, 0.5], ["O", "8m", 0.0877, 0.9123, 0.2705]], "relaxed_in": "r²SCAN", "starting_structure": "a guess, made by putting other elements into a known structure and scaling its cell"}, "ground_state": {"method": "r²SCAN", "program": "dft", "energy_above_hull_meV_per_atom": 69, "magnetic_order": "none"}, "notes_on_the_results": {"notes": ["The bands have a gap of 2.92 eV, against a gap of 2.93 eV without spin–orbit coupling. r²SCAN puts empty f bands too low and filled ones too high, so these results would be unreliable if the narrow f bands of La lay near a band edge, which this calculation doesn't tell.", "Within 0.3 eV of their bottom, the conduction bands have minima at Γ (one valley), at a point near k = (0.5, 0.47, 0.38) (2 valleys, 0.13 eV higher) and at Γ (one valley, 0.18 eV higher). Here k is in the reciprocal axes of the conventional cell. Valleys with a barrier of under 15 meV between them count as one.", "The highest power factor is sought among the dopings of 10¹⁷ to 10²¹ per cm³ that give the coefficient the carriers' own sign, and leave the Fermi level within 0.5 eV of the gap. At 300, 600 and 900 K it is still rising at one of those limits. At 300 K its coefficient is under 100 μV/K in size, so the carriers' own conduction of heat would leave a poor thermoelectric.", "The remaining notes are on the crystal's structure and ground state.", "The crystal's relaxation began in space group P2/c with 12 atoms in the primitive cell, and ended within 0.03 Å of the higher symmetry of space group P4/nbm.", "The crystal lies 69 meV per atom above another structure of this formula, one from the Materials Project in space group I4_1/amd.", "Another structure of this formula, a measured one (COD 2300278) in space group P2_1/c, lies 59 meV per atom below the crystal."]}, "run_times": {"this_property": ["r²SCAN+SOC single point with band energies, 3 runs (12 atoms, 54 k-points): from 12 s (bands at 37 k-points) to 20 s (bands at 286 k-points) on 16 vCPUs (AMD EPYC), summing to 45 s.", "BoltzTraP2, band interpolation and Boltzmann transport (12 atoms, 11 bands, 361 irreducible k-points): 9 s on 4 vCPUs (AMD EPYC).", "BoltzTraP2, band interpolation and search for valleys (12 atoms, 11 bands, 361 irreducible k-points): 4 s on 4 vCPUs (AMD EPYC).", "Together these used 13 vCPU-minutes."]}}